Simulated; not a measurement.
{"step": "CH3CH* → CH3C* + H*", "face": "PtSi(011)", "about": "Part of a network of reactions for the thermal atomic layer deposition of PtSi on itself. The slab was cut from the crystal at rev-vdW-DF2's lattice (a = 5.657, b = 3.626, c = 5.967 Å), and is 8.2 Å thick, with its lowest 50% of atoms held and Si outermost. In rev-vdW-DF2 it had the lowest surface energy of 37 endings of 9 low-index faces that aren't polar, each in its smallest cell, at chemical potentials midway between those of the film's equilibria with its two neighbouring solids. In rev-vdW-DF2's tests of this slab with Cl, CO and an adatom, a finer k-mesh than the energies' moved an energy of adsorption by up to 0.02 eV (1.4%), and more held layers by 0.11 eV (9.7%), where the percentages are of those energies' mean size.", "method": "Plane-wave PAW DFT in our DFT code. rev-vdW-DF2 made the structures and vibrations, from starts that learned potentials proposed, and r²SCAN+rVV10, optB88-vdW and RPBE are single points on those structures. optB88-vdW is close kin to rev-vdW-DF2, so their agreement shows little, and RPBE has no dispersion, so it binds large fragments too weakly. A star marks what is adsorbed. Each fragment is alone in its cell on a clean face, where a film that grows is crowded and rough. Energies are electronic, with no zero-point energy unless they say so. The slab is Pt48Si48, with its lowest 48 atoms held, in a cell of 1.58 nm² by 25 Å, with a dipole correction. Its k-mesh is 2×2 shifted for structures and 2×2 shifted for energies, which are extrapolated from a Gaussian smearing of 0.2 eV. Each energy had a search for lower electronic states. rev-vdW-DF2's also tested for a magnet, and the other methods have spin only where it found one. Wavenumbers are with the slab held still, so by the reduced mass the stretch of a bond to one of its atoms is too low, by up to about half where that atom is much the lighter. Reactants and products are each at their lowest found, and apart, from runs that aren't among those timed here. Atoms count as bonded within 1.22 times the sum of their covalent radii plus 0.1 Å, and hollows of different stacking aren't told apart.", "search": "The learned potential PET-MAD began 18 scans and 40 guesses with the bonds half made, and refined the lowest, which it also tried at 24 other places. Another learned potential climbed from 32 copies of the lowest tops. DFT tried 4 of the lowest paths, and a lower one may exist. Moves between sites and conformers are taken to be faster than the step. One calculator jumped between all these structures, which is the likely cause of any warning on its trajectory's energy.", "known_errors": ["Against 15 barriers of small molecules on Ru, Rh, Ir and NiAl, derived from measurements (three are those of functionals that match molecular beams, one of them RPBE), the mean absolute error was 0.41 eV (46% of the mean size) in rev-vdW-DF2, 0.50 (55%) in r²SCAN+rVV10, 0.35 (39%) in optB88-vdW and 0.16 (18%) in RPBE. On average rev-vdW-DF2 put the 7 from the gas 0.56 eV (77%) too low, the 5 splittings on the surface 0.29 eV (31%) too low and the 3 recombinations 0.28 eV (22%) too high. In rev-vdW-DF2, 29 differences between them of over 0.2 eV (0.87 on average) were 58% off, and 86% had the right sign. So rev-vdW-DF2 missed our pass mark (0.2 eV and 25%, with differences under 50% off and 85% right in sign). RPBE met it. Trends between faces are barely tested. No measured case had a halogen, a precursor or a large ligand, or was on Mo or a silicide.", "A random 162 steps were searched again on PET-MAD alone, about three times as hard and from another seed. In rev-vdW-DF2 its top was over 0.1 eV lower (about 14% of a typical barrier) in 24, and that much higher in 11. Only 10 of the lower ones were converged saddles that lead to the products, and those were at most 0.5 eV lower.", "As a test of the program alone, VASP made r²SCAN+rVV10 single points on the same structures for 1099 steps of smaller fragments without spin. Its barriers differed from our DFT code's by a mean 0.004 eV (0.6% of their mean size), and by at most 0.03."], "outcome": "The top is a saddle that was converged on DFT's forces, with a negative curvature along its mode. DFT relaxations from its two sides gave the structures before and after it. Those could stop at 0.05 eV/Å, so either may be a shelf and no true minimum.", "top_above_the_reactants_eV": {"rev-vdW-DF2": 1.57, "r²SCAN+rVV10": 1.64, "optB88-vdW": 1.61, "RPBE": 1.57, "range": "0.07 eV, 4% of their mean size (0.07 eV without RPBE)"}, "reaction_energy_eV": {"rev-vdW-DF2": 0.31, "r²SCAN+rVV10": 0.2, "optB88-vdW": 0.28, "RPBE": 0.31, "range": "0.11 eV, 40% of their mean size (0.11 eV without RPBE)", "signs": "agree"}, "rates": {"about": "By transition-state theory, at kT/h over the highest in free energy of the top and the two sides, with no tunnelling, diffusion or count of equivalent paths. Where two fragments meet, a constant is per site, and is to be multiplied by both coverages. The adsorbate's atoms vibrate harmonically on a rigid slab, with imaginary modes and those under 50 cm⁻¹ raised to that, which understates the entropy of what is loosely bound.", "°C": [200, 300, 400], "forward": {"rev-vdW-DF2_zero_point_change_to_the_top_eV": -0.17, "rev-vdW-DF2_prefactor_over_the_top_at_300_°C_per_s": "8.8e+12", "log10_rate_constant_per_s": {"rev-vdW-DF2": [-2.1, 0.6, 2.5], "r²SCAN+rVV10": [-2.8, 0.0, 2.0], "optB88-vdW": [-2.5, 0.3, 2.2], "RPBE": [-2.1, 0.6, 2.5], "range": [0.7, 0.6, 0.5], "range_without_RPBE": [0.7, 0.6, 0.5]}}, "backward": {"rev-vdW-DF2_zero_point_change_to_the_top_eV": -0.07, "rev-vdW-DF2_prefactor_over_the_top_at_300_°C_per_s": "1.3e+13", "log10_rate_constant_per_s": {"rev-vdW-DF2": [0.4, 2.7, 4.3], "r²SCAN+rVV10": [-1.5, 1.1, 2.9], "optB88-vdW": [-0.3, 2.1, 3.8], "RPBE": [0.4, 2.7, 4.3], "range": [1.9, 1.6, 1.4], "range_without_RPBE": [1.9, 1.6, 1.4]}}}, "in_rev-vdW-DF2": {"apart": {"CH3CH*": "C to 1 Pt and 1 Si", "CH3C*": "C to 1 Pt and 2 Si", "H*": "H to 1 Si"}, "along_the_path": {"before": {"eV_against_the_top_on_the_structures_mesh": -1.55, "parting_C1–H2_Å": 1.1, "bonded": "C to 1 Pt and 1 Si"}, "top": {"eV_against_the_top_on_the_structures_mesh": 0.0, "parting_C1–H2_Å": 1.84, "bonded": "C to 1 Pt and 1 Si; H to 1 Si"}, "after": {"eV_against_the_top_on_the_structures_mesh": -0.49, "parting_C1–H2_Å": 3.27, "bonded": "C to 1 Pt and 1 Si; H to 1 Si"}}, "at_the_top": {"bonds_to_the_slab_Å": {"C1–Si(s)": [1.81], "C1–Pt(s)": [2.21], "H2–Si(s)": [1.57]}, "own_bonds_Å": {"C1–C3": 1.48, "C3–H4": 1.11, "C3–H5": 1.1, "C3–H6": 1.1}, "bader_charge_e": -1.23, "bader_charges_e": {"C1": -0.93, "H2": -0.43, "C3": 0.04, "H4": 0.04, "H5": 0.03, "H6": 0.03}, "work_function_eV": {"clean": 5.07, "with_it": 4.82}, "d_band_centre_of_the_bonded_atoms_when_clean_eV": -3.52, "largest_move_of_a_slab_atom_Å": 0.16, "wavenumbers_cm-1": "967i 114 145 183 296 350 468 706 920 988 1142 1331 1387 1402 1716 2879 2939 2973", "structure_Å": "C1 0.00 0.00 1.00; H2 -1.74 -0.44 1.42; C3 0.78 -0.61 2.10; H4 1.84 -0.71 1.81; H5 0.73 0.00 3.02; H6 0.42 -1.63 2.33; Pt(s) -0.07 -0.89 -1.02; Si(s) -0.02 1.51 0.00; Si(s) -2.27 -0.95 0.03"}}, "doubts": ["Some of these results are doubtful; see the notes after them."], "notes_on_the_results": {"doubts": ["CH3C* moves an atom of the slab by 0.78 Å, so it doesn't simply lie on the face as that was cut."]}, "run_times": ["a search for a fragment's poses with the learned potential PET-MAD (102 atoms): 256 s on 16 vCPUs (Intel Xeon).", "a search for a step's saddles with the learned potential PET-MAD (102 atoms): 756 s on 16 vCPUs (AMD EPYC).", "rev-vdW-DF2 search for a saddle and its ends in our DFT code, with the learned potential PET-MAD choosing the steps, 2 runs (102 atoms): 674 to 877 s each on 16 vCPUs (AMD EPYC, Intel Xeon).", "rev-vdW-DF2 relaxation of a slab in our DFT code (96 atoms): 43 s on 16 vCPUs (AMD EPYC).", "rev-vdW-DF2 single point on a slab in our DFT code, with a search for lower electronic states, 3 runs (96 to 102 atoms): 25 to 790 s each on 16 vCPUs (AMD EPYC, Intel Xeon).", "r²SCAN+rVV10 single point on a slab in our DFT code, with a search for lower electronic states, 2 runs (96 to 102 atoms): 137 to 157 s each on 16 vCPUs (AMD EPYC).", "optB88-vdW single point on a slab in our DFT code, with a search for lower electronic states, 2 runs (96 to 102 atoms): 42 to 86 s each on 16 vCPUs (AMD EPYC, Intel Xeon).", "RPBE single point on a slab in our DFT code, with a search for lower electronic states, 2 runs (96 to 102 atoms): 25 to 40 s each on 16 vCPUs (AMD EPYC).", "searches for saddles and their ends with a learned potential, and not DFT (102 atoms): 7 s on one shared H100.", "rev-vdW-DF2 force constants of an adsorbate by finite differences in our DFT code (102 atoms): 874 s on 16 vCPUs (Intel Xeon)."]}